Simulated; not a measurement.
{"formula": "Zn3OF4", "space_group": "Cc", "property": "relaxed structure and formation energy", "method": {"name": "r²SCAN", "program": "dft", "known_error": "On oxides and halides in our tests, it missed measured formation enthalpies by 0.07 eV per atom and volumes by 1% on average. Its competing phases and elements may have used any of our builds. Put on one zero, their energies agreed within 0.13 meV per atom in nine of ten, but about one magnetic run in fifty ended in another state."}, "notes": ["A learned potential took the relaxation's first steps, and DFT finished it. No distortion of lower symmetry was looked for, except any that an order of spins or orbitals brings, so the crystal may be unstable against one.", "The hull is built from a list of measured and predicted phases of these elements, in the same method. Most of those were relaxed by a learned potential and then loosely by DFT, which in a few left the potential's cell as it was.", "A label such as Zn1 counts that element's sites, in the structure's order.", "The formation energy is relative to hcp Zn, O₂ molecules and F₂ molecules.", "Our list of phases has no other structure of this formula, so none was compared.", "The gap of a halide in r²SCAN is typically 25 to 35% too narrow, by our tests."], "structure": {"cell": {"a": 10.22, "b": 5.294, "c": 7.334, "beta": 110.63}, "sites": [["Zn", "4a", 0, 0.0063, 0], ["Zn", "4a", 0.1255, 0.4791, 0.2233], ["Zn", "4a", 0.3392, 0.0053, 0.2684], ["O", "4a", 0.1678, 0.16, 0.1479], ["F", "4a", 0.0631, 0.3505, 0.4464], ["F", "4a", 0.3124, 0.3556, 0.8497], ["F", "4a", 0.3908, 0.1663, 0.5466], ["F", "4a", 0.489, 0.2716, 0.2438]], "relaxed_in": "r²SCAN", "before_relaxation": {"source": "a calculated one from the Alexandria database", "space_group": "Cc", "cell": {"a": 10.4, "b": 5.401, "c": 7.515, "beta": 110.87}, "sites": [["Zn", "4a", 0, 0.0053, 0], ["Zn", "4a", 0.125, 0.4768, 0.2217], ["Zn", "4a", 0.3385, 0.0054, 0.2645], ["O", "4a", 0.1669, 0.1598, 0.1469], ["F", "4a", 0.0642, 0.3488, 0.4462], ["F", "4a", 0.313, 0.3558, 0.8467], ["F", "4a", 0.3901, 0.1652, 0.5432], ["F", "4a", 0.4902, 0.267, 0.2433]]}}, "values": {"formation_energy_eV_per_atom": -2.257, "energy_above_hull_meV_per_atom": 95, "cohesive_energy_eV_per_atom": 3.6, "band_gap_eV": 2.55, "gap_is_direct": false, "least_direct_gap_eV": 2.59, "density_g_per_cm3": 5.15, "volume_Å3_per_atom": 11.61, "magnetic_order": "none", "dimensions_of_bonding": 3, "is_polar": true, "nearest_neighbours_Å": {"Zn–O": 1.85, "Zn–F": 2.01}, "neighbours": {"Zn1 and Zn3": "1 O at 1.85 to 1.86 Å and 5 F at 2.01 to 2.35 Å [ZnOF₅ octahedron, uneven bonds, angles 72 to 110°]", "Zn2": "1 O at 1.88 Å and 5 F (4 at 2.01 to 2.12 and 1 at 2.41 Å) [ZnOF₅ octahedron, uneven bonds, angles 73 to 107°]", "O": "3 Zn (1 at 1.85, 1 at 1.86 and 1 at 1.88 Å)", "F1 and F4": "4 Zn at 2.07 to 2.35 Å", "F2": "3 Zn (2 at 2.01 and 1 at 2.05 Å)", "F3": "4 Zn (3 at 2.09 to 2.15 and 1 at 2.41 Å)"}, "shortest_distances_of_other_pairs_Å": {"Zn–Zn": 3.02}, "lowest_mixture_of_other_formulas": [{"formula": "ZnF2", "space_group": "P4_2/mnm", "share_of_atoms": 0.75, "formation_energy_eV_per_atom": -2.591, "structure_is_from": "the Materials Project"}, {"formula": "ZnO", "space_group": "P6_3mc", "share_of_atoms": 0.25, "formation_energy_eV_per_atom": -1.636, "structure_is_from": "the Materials Project"}], "energy_above_that_mixture_meV_per_atom": 95}, "notes_on_the_results": {"notes": ["Through its 1 O and 5 F, Zn1 shares edges with 4 Zn, and corners with 8 Zn (Zn–O/F–Zn 113 to 140°). Through their 1 O and 5 F, Zn2 and Zn3 each share a face with 1 Zn, edges with 3 Zn, and corners with 7 Zn (Zn–O/F–Zn 118 to 140°).", "No moments survive from a start with parallel spins.", "The band gap is indirect, from the zone-boundary point k = (1, 0, 0) to Γ. The least direct gap lies at Γ. Here k is in the reciprocal axes of the conventional cell."]}, "run_times": {"relaxation_and_ground_state": ["The learned potential PET-MAD, first guess at the structure, which DFT may not use (16 atoms): 19 s on 4 vCPUs (AMD EPYC).", "r²SCAN single point (16 atoms, 72 k-points, spin-polarised): 21 s on 4 vCPUs (AMD EPYC).", "r²SCAN single point (16 atoms, 240 k-points): 10 s on 16 vCPUs (AMD EPYC).", "r²SCAN relaxation (16 atoms, 72 k-points, 5 steps): 9 s on 16 vCPUs (AMD EPYC).", "r²SCAN single point with band energies (16 atoms, 72 k-points, bands at 105 k-points): 13 s on 16 vCPUs (AMD EPYC).", "r²SCAN single point with band energies (16 atoms, 72 k-points, bands at 10 k-points): 13 s on 4 vCPUs (AMD EPYC).", "Together these used 12 vCPU-minutes."]}}